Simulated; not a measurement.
{"material": "amorphous Si₁O₁.₄₅N₀.₃₆ on In₂AsP", "family": "amorphous insulators on silicon, germanium and other cubic channels", "design": {"channel": "In2AsP", "host": "Si", "guest": "Si", "share": 0.4, "nitrogen": 0.2}, "what": "one periodic stack of amorphous Si₁O₁.₄₅N₀.₃₆ and In₂AsP(001), with two interfaces", "formula": "In48As20N24O98P20Si61", "method": "A stack is periodic, with two abrupt interfaces on In₂AsP(001), and has no native oxide, interlayer, hydrogen or fixed charge. Both of the channel's faces end in In. The insulator has just enough extra anions to take the electrons of the faces' cut bonds. The channel is an unstrained, ordered cell of eight atoms, and not a random alloy. The insulator was melted and quenched between the faces by the learned potential PET-MAD, with every mass set to 25 u, under restraints that keep the channel whole, its back bonds free of anions, the anions apart and the film unpolarised. Then r²SCAN relaxed it for up to about eight steps at one k-point, with the channel's inner planes held, and lined up the two sides by the potentials at their atoms. The insulator's edges are medians over 6 cells of the glass alone, which PET-MAD quenched and r²SCAN relaxed. They are from PBE0 with 1/ε∞ of exact exchange, in one snapshot of PET-MAD's zero-point and 300 K vibrations. The channel's edges are HSE06's at r²SCAN's lattice, with the valence edge raised as spin–orbit coupling raises r²SCAN's. The code is our DFT code, but for the channel's lattice and spin–orbit shift and the glass's ε∞, which are VASP's.", "check_against_measurements": {"summary": "This method failed its check, against internal photoemission from one group on 12 channels and photoemission from seven groups on silicon. Between channels, a change in the insulator's conduction edge over the channel's valence edge was 0.68 eV off (root mean square), where 0.5 was allowed and predicting no change gives 0.70. A change of insulator was 0.69 eV off for electrons, against 0.64, and 0.87 for holes, against 0.92. Without silica, both were about twice as far off as predicting no change. Against internal photoemission, the conduction edges of insulators other than silica lay 0.5 eV too low on silicon, on average, and 0.5 eV too high on germanium. Barriers for holes were 0.7 eV too high on average, and Al₂O₃'s and HfO₂'s on silicon 0.9 to 2.3 eV too high. Nine of the alloy channels weren't compared, SiGe among them. The channel's gap, which the barrier for electrons subtracts, is unchecked, as are the density, the permittivity and the bonds.", "properties": {}}, "caveats": ["The potential feels no long-range field, and it sets where the ions near the interface end up, and so the interface's dipole. Melting eight pairs again in r²SCAN moved their mean barriers by up to 0.7 eV, and the standard errors leave that out.", "A stack has a gap if r²SCAN gives it over 0.3 eV at its one k-point. The others are averaged in, and the mean is unsound if they are the majority.", "By our own rule, a cell is partly crystallised if its cations' strongest Bragg peak is over half a perfect crystal's. Glassy ones have 0.15 to 0.4 of it, and some lie between.", "The hybrid's gaps of these glasses can miss those of real films by about 2 eV either way. Silica's is 9.9 eV against a measured 8.9 (Afanas'ev and Stesmans, 2000)."], "this_stack": {"electron_barrier_ev": 3.167, "hole_barrier_ev": 3.487, "r2scan_gap_at_one_k_point_ev": 1.116}, "mean_of_all_stacks": {"electron_barrier_ev": null, "hole_barrier_ev": null, "percent_with_a_gap": 40.0}, "partly_crystallised": false, "strongest_bragg_peak_of_the_cations": 0.155, "mean_atom_of_the_channel_faces": {"bonds_to_insulator_anions": 1.875, "bonds_to_insulator_cations": 0.438, "bonds_along_the_face": 0.0, "share_with_under_four_bonds": 0.125}, "largest_force_left_ev_angstrom": 0.076, "quench_ps": 13.8, "structure_from_learned_potential": {"lattice_angstrom": [[12.012, 0.0, 0.0], [0.0, 12.012, 0.0], [0.0, 0.0, 34.484]], "sites_fractional": [["In", 0.0518, 0.0639, 0.4422], ["In", 0.2983, 0.3036, 0.431], ["In", 0.9977, 0.4847, 0.4384], ["In", 0.2819, 0.7943, 0.4371], ["In", 0.5017, 0.9821, 0.4337], ["In", 0.7441, 0.2722, 0.4524], ["In", 0.5007, 0.5207, 0.4155], ["In", 0.7392, 0.715, 0.4323], ["P", 0.1286, 0.3784, 0.3933], ["As", 0.3883, 0.1326, 0.3921], ["P", 0.1345, 0.9038, 0.3971], ["As", 0.3598, 0.6523, 0.3836], ["P", 0.6373, 0.376, 0.3925], ["As", 0.8772, 0.1464, 0.4016], ["P", 0.6464, 0.8768, 0.3918], ["As", 0.8913, 0.6213, 0.3897], ["In", 0.003, 0.2514, 0.3499], ["In", 0.254, 0.0126, 0.3486], ["In", 0.0153, 0.7644, 0.3505], ["In", 0.2436, 0.5042, 0.3472], ["In", 0.5138, 0.2542, 0.3482], ["In", 0.7597, 0.0121, 0.3511], ["In", 0.5159, 0.7626, 0.3475], ["In", 0.7523, 0.5028, 0.3475], ["P", 0.125, 0.125, 0.3048], ["As", 0.375, 0.375, 0.3048], ["P", 0.125, 0.625, 0.3048], ["As", 0.375, 0.875, 0.3048], ["P", 0.625, 0.125, 0.3048], ["As", 0.875, 0.375, 0.3048], ["P", 0.625, 0.625, 0.3048], ["As", 0.875, 0.875, 0.3048], ["In", 0.004, 0.0, 0.2612], ["In", 0.246, 0.25, 0.2612], ["In", 0.004, 0.5, 0.2612], ["In", 0.246, 0.75, 0.2612], ["In", 0.504, 0.0, 0.2612], ["In", 0.746, 0.25, 0.2612], ["In", 0.504, 0.5, 0.2612], ["In", 0.746, 0.75, 0.2612], ["P", 0.125, 0.375, 0.2177], ["As", 0.375, 0.125, 0.2177], ["P", 0.125, 0.875, 0.2177], ["As", 0.375, 0.625, 0.2177], ["P", 0.625, 0.375, 0.2177], ["As", 0.875, 0.125, 0.2177], ["P", 0.625, 0.875, 0.2177], ["As", 0.875, 0.625, 0.2177], ["In", 0.004, 0.25, 0.1742], ["In", 0.246, 0.0, 0.1742], ["In", 0.004, 0.75, 0.1742], ["In", 0.246, 0.5, 0.1742], ["In", 0.504, 0.25, 0.1742], ["In", 0.746, 0.0, 0.1742], ["In", 0.504, 0.75, 0.1742], ["In", 0.746, 0.5, 0.1742], ["P", 0.125, 0.125, 0.1306], ["As", 0.375, 0.375, 0.1306], ["P", 0.125, 0.625, 0.1306], ["As", 0.375, 0.875, 0.1306], ["P", 0.625, 0.125, 0.1306], ["As", 0.875, 0.375, 0.1306], ["P", 0.625, 0.625, 0.1306], ["As", 0.875, 0.875, 0.1306], ["In", 0.011, 0.0031, 0.0865], ["In", 0.2488, 0.2457, 0.0886], ["In", 0.0083, 0.5015, 0.0879], ["In", 0.2431, 0.7465, 0.0823], ["In", 0.5111, 0.9909, 0.0905], ["In", 0.7475, 0.2481, 0.0891], ["In", 0.5115, 0.4907, 0.089], ["In", 0.7449, 0.75, 0.089], ["P", 0.1352, 0.3756, 0.0453], ["As", 0.3895, 0.1212, 0.0494], ["P", 0.1229, 0.8835, 0.0386], ["As", 0.3713, 0.5973, 0.0473], ["P", 0.6348, 0.3698, 0.044], ["As", 0.8794, 0.1331, 0.044], ["P", 0.6184, 0.8663, 0.045], ["As", 0.8754, 0.6271, 0.0475], ["In", 0.9785, 0.2966, 0.0071], ["In", 0.2671, 0.0039, 0.0033], ["In", 0.9621, 0.772, 0.0001], ["In", 0.265, 0.471, 0.9955], ["In", 0.5076, 0.2489, 0.0043], ["In", 0.757, 0.9844, 0.0085], ["In", 0.5201, 0.7044, 0.0077], ["In", 0.74, 0.5154, 0.0035], ["O", 0.7752, 0.6395, 0.4829], ["O", 0.1618, 0.6281, 0.8705], ["O", 0.3996, 0.7006, 0.9081], ["Si", 0.3462, 0.9703, 0.7718], ["N", 0.3602, 0.1984, 0.5926], ["O", 0.7299, 0.7694, 0.8548], ["Si", 0.8346, 0.5282, 0.497], ["O", 0.3145, 0.7809, 0.622], ["Si", 0.6186, 0.8387, 0.6323], ["Si", 0.7828, 0.4117, 0.7394], ["O", 0.1566, 0.188, 0.6235], ["N", 0.1944, 0.1964, 0.8452], ["Si", 0.935, 0.2904, 0.7835], ["N", 0.4286, 0.8508, 0.4635], ["O", 0.0336, 0.2926, 0.6778], ["O", 0.1421, 0.9272, 0.6123], ["Si", 0.3886, 0.2271, 0.6395], ["O", 0.349, 0.9128, 0.933], ["Si", 0.6317, 0.102, 0.5092], ["O", 0.3591, 0.1249, 0.6674], ["O", 0.6391, 0.7296, 0.9225], ["Si", 0.1137, 0.2954, 0.7175], ["Si", 0.218, 0.5211, 0.7264], ["O", 0.1778, 0.5427, 0.5335], ["N", 0.9727, 0.7234, 0.7484], ["O", 0.7984, 0.5112, 0.5432], ["Si", 0.198, 0.8071, 0.6005], ["Si", 0.2585, 0.842, 0.7086], ["O", 0.3528, 0.0599, 0.8753], ["O", 0.4623, 0.9165, 0.788], ["O", 0.7775, 0.0686, 0.9562], ["Si", 0.2183, 0.2181, 0.5836], ["Si", 0.4233, 0.5072, 0.4934], ["O", 0.9296, 0.3824, 0.8191], ["O", 0.9907, 0.0485, 0.574], ["O", 0.4102, 0.2504, 0.9103], ["Si", 0.3188, 0.1324, 0.8366], ["O", 0.5718, 0.9036, 0.7252], ["Si", 0.1333, 0.6426, 0.9589], ["N", 0.6538, 0.4489, 0.7587], ["Si", 0.7004, 0.1838, 0.752], ["O", 0.1567, 0.7605, 0.7019], ["Si", 0.1365, 0.5118, 0.8947], ["O", 0.9989, 0.5235, 0.5721], ["Si", 0.5035, 0.7407, 0.4795], ["Si", 0.0397, 0.952, 0.8854], ["O", 0.4985, 0.9055, 0.638], ["N", 0.283, 0.8354, 0.866], ["Si", 0.0455, 0.6875, 0.7094], ["O", 0.5559, 0.4783, 0.5066], ["Si", 0.3752, 0.4562, 0.6677], ["O", 0.2296, 0.802, 0.5555], ["O", 0.2964, 0.5444, 0.6891], ["O", 0.6283, 0.1805, 0.7929], ["O", 0.0547, 0.8202, 0.8751], ["O", 0.0411, 0.7172, 0.5369], ["O", 0.969, 0.6903, 0.6709], ["O", 0.209, 0.1603, 0.4627], ["O", 0.5239, 0.8284, 0.8669], ["N", 0.1629, 0.1643, 0.7051], ["O", 0.231, 0.9604, 0.6887], ["N", 0.8631, 0.6706, 0.601], ["Si", 0.3155, 0.2365, 0.9441], ["O", 0.3756, 0.7944, 0.6918], ["Si", 0.5265, 0.4568, 0.7407], ["Si", 0.2858, 0.9587, 0.894], ["O", 0.3544, 0.3226, 0.9791], ["N", 0.7963, 0.5557, 0.9454], ["N", 0.4649, 0.4964, 0.7823], ["O", 0.1977, 0.275, 0.9248], ["O", 0.6359, 0.5283, 0.8944], ["O", 0.3691, 0.2144, 0.5163], ["O", 0.7939, 0.432, 0.6941], ["O", 0.9319, 0.9723, 0.9105], ["Si", 0.8683, 0.5371, 0.5825], ["O", 0.0954, 0.9314, 0.5197], ["Si", 0.3395, 0.7788, 0.9406], ["O", 0.9749, 0.1738, 0.8023], ["Si", 0.6591, 0.9796, 0.7], ["N", 0.6022, 0.37, 0.8384], ["O", 0.8722, 0.5015, 0.7567], ["O", 0.6449, 0.5021, 0.6486], ["O", 0.5167, 0.2578, 0.648], ["O", 0.5428, 0.1177, 0.5456], ["Si", 0.6694, 0.4021, 0.8831], ["Si", 0.8977, 0.629, 0.7666], ["Si", 0.8251, 0.8013, 0.5843], ["O", 0.5738, 0.1002, 0.4672], ["O", 0.0003, 0.6443, 0.947], ["O", 0.1748, 0.7559, 0.48], ["Si", 0.0141, 0.9762, 0.6129], ["N", 0.9781, 0.5361, 0.4946], ["O", 0.5827, 0.1668, 0.8722], ["O", 0.6523, 0.791, 0.7843], ["Si", 0.6242, 0.2144, 0.6705], ["N", 0.1911, 0.5269, 0.9409], ["N", 0.3758, 0.4626, 0.5383], ["Si", 0.933, 0.3749, 0.8669], ["Si", 0.5535, 0.5746, 0.6242], ["O", 0.106, 0.7152, 0.6144], ["O", 0.3228, 0.3388, 0.6557], ["N", 0.8103, 0.2801, 0.7586], ["O", 0.9546, 0.4278, 0.972], ["N", 0.9277, 0.8625, 0.6138], ["Si", 0.4076, 0.7579, 0.8642], ["O", 0.3588, 0.0645, 0.7384], ["O", 0.415, 0.644, 0.4932], ["O", 0.6255, 0.0804, 0.6706], ["Si", 0.1574, 0.2897, 0.8804], ["Si", 0.2409, 0.4265, 0.539], ["Si", 0.6663, 0.6006, 0.934], ["Si", 0.0818, 0.1711, 0.6617], ["O", 0.2133, 0.385, 0.7282], ["O", 0.7208, 0.2025, 0.5057], ["O", 0.4671, 0.714, 0.7584], ["Si", 0.6811, 0.856, 0.5378], ["O", 0.0328, 0.3206, 0.7538], ["N", 0.8408, 0.8642, 0.9731], ["O", 0.6311, 0.5958, 0.8211], ["O", 0.432, 0.5196, 0.6329], ["Si", 0.8171, 0.955, 0.9353], ["O", 0.5909, 0.7803, 0.5146], ["O", 0.2046, 0.3525, 0.5767], ["O", 0.2857, 0.0352, 0.8064], ["O", 0.5706, 0.5421, 0.5792], ["Si", 0.137, 0.8025, 0.5206], ["O", 0.4251, 0.2087, 0.8232], ["Si", 0.6493, 0.8178, 0.888], ["Si", 0.5143, 0.4493, 0.5506], ["O", 0.7232, 0.0563, 0.7352], ["O", 0.6191, 0.3281, 0.9181], ["Si", 0.5598, 0.2286, 0.8306], ["O", 0.2926, 0.1143, 0.9602], ["O", 0.2046, 0.3426, 0.5027], ["Si", 0.2355, 0.2086, 0.5053], ["N", 0.3853, 0.441, 0.4532], ["O", 0.1969, 0.7516, 0.932], ["Si", 0.4523, 0.2128, 0.5541], ["Si", 0.2774, 0.0822, 0.7008], ["O", 0.2758, 0.5888, 0.7633], ["N", 0.6864, 0.8439, 0.5896], ["O", 0.7003, 0.8845, 0.6685], ["O", 0.3702, 0.7669, 0.9843], ["O", 0.0939, 0.561, 0.7177], ["O", 0.5297, 0.322, 0.5645], ["Si", 0.7498, 0.4164, 0.6498], ["O", 0.7127, 0.9244, 0.9051], ["O", 0.4742, 0.4303, 0.701], ["O", 0.14, 0.667, 0.0035], ["Si", 0.9284, 0.5221, 0.9385], ["N", 0.1721, 0.1453, 0.5439], ["O", 0.9942, 0.1045, 0.4964], ["O", 0.8282, 0.6603, 0.804], ["Si", 0.0529, 0.1586, 0.8401], ["O", 0.6826, 0.9803, 0.5208], ["O", 0.1577, 0.9851, 0.9067], ["N", 0.9929, 0.481, 0.8951], ["O", 0.3935, 0.6707, 0.8281], ["N", 0.5954, 0.5805, 0.9764], ["Si", 0.3942, 0.6237, 0.7833], ["O", 0.1936, 0.4156, 0.8686], ["O", 0.6261, 0.2457, 0.7177], ["O", 0.8215, 0.4225, 0.4663], ["Si", 0.1708, 0.7569, 0.8808], ["Si", 0.975, 0.729, 0.6259], ["O", 0.2742, 0.8667, 0.7551], ["O", 0.0047, 0.0634, 0.6508], ["Si", 0.4247, 0.7932, 0.6475], ["Si", 0.0497, 0.5818, 0.5327], ["O", 0.5737, 0.6693, 0.446], ["O", 0.8021, 0.3745, 0.8799], ["N", 0.5441, 0.7104, 0.6396], ["Si", 0.5428, 0.2164, 0.915], ["O", 0.5504, 0.1563, 0.9564], ["N", 0.0167, 0.2589, 0.8749], ["Si", 0.0596, 0.0569, 0.5333], ["O", 0.8134, 0.8154, 0.5372], ["O", 0.7227, 0.2829, 0.6492], ["Si", 0.7073, 0.7063, 0.8152], ["Si", 0.5945, 0.4758, 0.8055], ["O", 0.8365, 0.448, 0.6166], ["Si", 0.539, 0.8306, 0.7627], ["O", 0.0354, 0.0274, 0.8473]]}, "structure_after_r2scan": {"lattice_angstrom": [[12.012, 0.0, 0.0], [0.0, 12.012, 0.0], [0.0, 0.0, 34.484]], "sites_fractional": [["In", 0.0453, 0.0548, 0.4392], ["In", 0.2908, 0.3022, 0.4308], ["In", 0.9882, 0.4804, 0.4353], ["In", 0.2776, 0.7871, 0.4356], ["In", 0.4971, 0.9801, 0.4328], ["In", 0.7343, 0.2615, 0.451], ["In", 0.4963, 0.5183, 0.4139], ["In", 0.7352, 0.7132, 0.4322], ["P", 0.1245, 0.376, 0.3921], ["As", 0.3849, 0.1327, 0.3926], ["P", 0.1325, 0.899, 0.3954], ["As", 0.358, 0.651, 0.3815], ["P", 0.6331, 0.3729, 0.392], ["As", 0.8733, 0.1429, 0.4004], ["P", 0.6446, 0.8764, 0.3918], ["As", 0.8872, 0.6229, 0.3888], ["In", 0.0007, 0.2485, 0.3495], ["In", 0.2534, 0.0117, 0.3486], ["In", 0.0146, 0.7627, 0.3501], ["In", 0.2412, 0.5011, 0.3469], ["In", 0.5111, 0.252, 0.348], ["In", 0.7581, 0.0107, 0.3508], ["In", 0.5158, 0.7619, 0.3474], ["In", 0.7499, 0.5004, 0.3479], ["P", 0.125, 0.125, 0.3048], ["As", 0.375, 0.375, 0.3048], ["P", 0.125, 0.625, 0.3048], ["As", 0.375, 0.875, 0.3048], ["P", 0.625, 0.125, 0.3048], ["As", 0.875, 0.375, 0.3048], ["P", 0.625, 0.625, 0.3048], ["As", 0.875, 0.875, 0.3048], ["In", 0.004, 0.0, 0.2612], ["In", 0.246, 0.25, 0.2612], ["In", 0.004, 0.5, 0.2612], ["In", 0.246, 0.75, 0.2612], ["In", 0.504, 0.0, 0.2612], ["In", 0.746, 0.25, 0.2612], ["In", 0.504, 0.5, 0.2612], ["In", 0.746, 0.75, 0.2612], ["P", 0.125, 0.375, 0.2177], ["As", 0.375, 0.125, 0.2177], ["P", 0.125, 0.875, 0.2177], ["As", 0.375, 0.625, 0.2177], ["P", 0.625, 0.375, 0.2177], ["As", 0.875, 0.125, 0.2177], ["P", 0.625, 0.875, 0.2177], ["As", 0.875, 0.625, 0.2177], ["In", 0.004, 0.25, 0.1742], ["In", 0.246, 0.0, 0.1742], ["In", 0.004, 0.75, 0.1742], ["In", 0.246, 0.5, 0.1742], ["In", 0.504, 0.25, 0.1742], ["In", 0.746, 0.0, 0.1742], ["In", 0.504, 0.75, 0.1742], ["In", 0.746, 0.5, 0.1742], ["P", 0.125, 0.125, 0.1306], ["As", 0.375, 0.375, 0.1306], ["P", 0.125, 0.625, 0.1306], ["As", 0.375, 0.875, 0.1306], ["P", 0.625, 0.125, 0.1306], ["As", 0.875, 0.375, 0.1306], ["P", 0.625, 0.625, 0.1306], ["As", 0.875, 0.875, 0.1306], ["In", 0.0084, 0.0024, 0.0869], ["In", 0.2472, 0.2472, 0.0885], ["In", 0.0055, 0.5027, 0.0869], ["In", 0.2442, 0.7452, 0.0834], ["In", 0.5124, 0.9895, 0.0894], ["In", 0.7485, 0.2451, 0.0883], ["In", 0.5114, 0.489, 0.0877], ["In", 0.7426, 0.7499, 0.0876], ["P", 0.1285, 0.3715, 0.0436], ["As", 0.3848, 0.1191, 0.0491], ["P", 0.1164, 0.8765, 0.0395], ["As", 0.3588, 0.5858, 0.0464], ["P", 0.6291, 0.36, 0.0419], ["As", 0.8741, 0.1236, 0.0419], ["P", 0.6099, 0.8581, 0.042], ["As", 0.8663, 0.6206, 0.0451], ["In", 0.9735, 0.2862, 0.0053], ["In", 0.2561, 0.0006, 0.0061], ["In", 0.9577, 0.7658, 0.999], ["In", 0.257, 0.4583, 0.9917], ["In", 0.4988, 0.2398, 0.0009], ["In", 0.7519, 0.9747, 0.0056], ["In", 0.5072, 0.6901, 0.005], ["In", 0.731, 0.5057, 0.0011], ["O", 0.767, 0.6292, 0.4815], ["O", 0.1424, 0.605, 0.8663], ["O", 0.3786, 0.6767, 0.9031], ["Si", 0.3331, 0.9494, 0.7685], ["N", 0.3518, 0.1787, 0.5889], ["O", 0.7107, 0.751, 0.8528], ["Si", 0.8242, 0.5153, 0.4944], ["O", 0.3074, 0.7614, 0.6177], ["Si", 0.6094, 0.8226, 0.6297], ["Si", 0.7695, 0.3931, 0.7372], ["O", 0.1478, 0.1701, 0.6199], ["N", 0.1785, 0.1752, 0.8417], ["Si", 0.9215, 0.2688, 0.7806], ["N", 0.4225, 0.8479, 0.4619], ["O", 0.0228, 0.2718, 0.6742], ["O", 0.1357, 0.908, 0.608], ["Si", 0.3791, 0.2081, 0.636], ["O", 0.3327, 0.8883, 0.928], ["Si", 0.6326, 0.0953, 0.5076], ["O", 0.3487, 0.1064, 0.6639], ["O", 0.6167, 0.7076, 0.9194], ["Si", 0.1009, 0.274, 0.7144], ["Si", 0.2041, 0.5001, 0.7226], ["O", 0.1672, 0.5268, 0.5306], ["N", 0.9589, 0.7042, 0.7441], ["O", 0.7878, 0.4939, 0.5403], ["Si", 0.1903, 0.787, 0.5967], ["Si", 0.2465, 0.8219, 0.7048], ["O", 0.3347, 0.0355, 0.8715], ["O", 0.4483, 0.8949, 0.7847], ["O", 0.7644, 0.0526, 0.9517], ["Si", 0.2101, 0.2005, 0.5801], ["Si", 0.4151, 0.503, 0.4914], ["O", 0.915, 0.3599, 0.8161], ["O", 0.9839, 0.0291, 0.5706], ["O", 0.3935, 0.2251, 0.9069], ["Si", 0.3024, 0.1103, 0.8334], ["O", 0.5597, 0.8831, 0.7222], ["Si", 0.1121, 0.6245, 0.9543], ["N", 0.6391, 0.428, 0.7552], ["Si", 0.686, 0.1651, 0.7496], ["O", 0.1446, 0.7403, 0.6979], ["Si", 0.1188, 0.4899, 0.8918], ["O", 0.9878, 0.5065, 0.5695], ["Si", 0.4982, 0.7374, 0.4775], ["Si", 0.0214, 0.929, 0.8806], ["O", 0.4885, 0.888, 0.635], ["N", 0.2635, 0.8135, 0.8609], ["Si", 0.0336, 0.6667, 0.7059], ["O", 0.5468, 0.4679, 0.5041], ["Si", 0.3618, 0.4381, 0.6639], ["O", 0.2218, 0.7808, 0.5515], ["O", 0.2783, 0.5236, 0.6843], ["O", 0.6121, 0.1609, 0.7899], ["O", 0.0363, 0.7973, 0.8701], ["O", 0.0313, 0.7013, 0.5333], ["O", 0.9593, 0.6674, 0.6669], ["O", 0.1995, 0.1489, 0.459], ["O", 0.5048, 0.8091, 0.8637], ["N", 0.1536, 0.1447, 0.7014], ["O", 0.2216, 0.9405, 0.6845], ["N", 0.8534, 0.6543, 0.5974], ["Si", 0.3002, 0.2166, 0.9415], ["O", 0.3637, 0.7736, 0.688], ["Si", 0.5115, 0.4351, 0.7379], ["Si", 0.2665, 0.9349, 0.8902], ["O", 0.3416, 0.3071, 0.9747], ["N", 0.7782, 0.536, 0.941], ["N", 0.4515, 0.477, 0.7792], ["O", 0.1821, 0.2529, 0.9217], ["O", 0.6167, 0.5071, 0.8913], ["O", 0.3613, 0.1989, 0.5124], ["O", 0.7848, 0.414, 0.6919], ["O", 0.9093, 0.9509, 0.903], ["Si", 0.8569, 0.5198, 0.5797], ["O", 0.0908, 0.9147, 0.516], ["Si", 0.3214, 0.7551, 0.9365], ["O", 0.9613, 0.1514, 0.7984], ["Si", 0.6469, 0.9611, 0.6976], ["N", 0.5857, 0.3487, 0.8352], ["O", 0.8547, 0.4854, 0.7555], ["O", 0.6337, 0.4838, 0.647], ["O", 0.507, 0.2389, 0.6446], ["O", 0.5363, 0.1046, 0.5417], ["Si", 0.6519, 0.3812, 0.8803], ["Si", 0.8847, 0.6127, 0.7645], ["Si", 0.8172, 0.7863, 0.5821], ["O", 0.5832, 0.0969, 0.4638], ["O", 0.9825, 0.6251, 0.94], ["O", 0.1658, 0.7386, 0.476], ["Si", 0.0079, 0.9573, 0.6096], ["N", 0.9675, 0.5197, 0.4923], ["O", 0.5668, 0.145, 0.8692], ["O", 0.639, 0.7696, 0.7812], ["Si", 0.6133, 0.1957, 0.6679], ["N", 0.1739, 0.5087, 0.9378], ["N", 0.3668, 0.4538, 0.5356], ["Si", 0.9158, 0.3511, 0.8641], ["Si", 0.5442, 0.5569, 0.6221], ["O", 0.0976, 0.6959, 0.6107], ["O", 0.3122, 0.3205, 0.6508], ["N", 0.7965, 0.2606, 0.7556], ["O", 0.9384, 0.4143, 0.9695], ["N", 0.9215, 0.8443, 0.611], ["Si", 0.3889, 0.7379, 0.8604], ["O", 0.3492, 0.0424, 0.7347], ["O", 0.4114, 0.6398, 0.4913], ["O", 0.6147, 0.0616, 0.6676], ["Si", 0.1404, 0.2669, 0.8775], ["Si", 0.2333, 0.4125, 0.5361], ["Si", 0.6471, 0.5793, 0.9311], ["Si", 0.0735, 0.1518, 0.6582], ["O", 0.1998, 0.3642, 0.7248], ["O", 0.7196, 0.1975, 0.5059], ["O", 0.4546, 0.6926, 0.7543], ["Si", 0.6771, 0.8493, 0.5359], ["O", 0.0177, 0.2995, 0.75], ["N", 0.8342, 0.8512, 0.97], ["O", 0.6223, 0.5741, 0.8176], ["O", 0.4217, 0.5038, 0.6302], ["Si", 0.8014, 0.9371, 0.9316], ["O", 0.5871, 0.7767, 0.5117], ["O", 0.1983, 0.3349, 0.5729], ["O", 0.2702, 0.0153, 0.8021], ["O", 0.5631, 0.5252, 0.5771], ["Si", 0.1287, 0.7845, 0.517], ["O", 0.4091, 0.1865, 0.8199], ["Si", 0.6287, 0.7983, 0.8859], ["Si", 0.5048, 0.4358, 0.5478], ["O", 0.7102, 0.0381, 0.7325], ["O", 0.6006, 0.3071, 0.9148], ["Si", 0.5432, 0.2076, 0.828], ["O", 0.2762, 0.0953, 0.9583], ["O", 0.2, 0.3294, 0.4989], ["Si", 0.2271, 0.1941, 0.5019], ["N", 0.3758, 0.4425, 0.4502], ["O", 0.1785, 0.7309, 0.927], ["Si", 0.4433, 0.1967, 0.5506], ["Si", 0.2681, 0.0617, 0.6974], ["O", 0.2636, 0.5689, 0.7586], ["N", 0.679, 0.8317, 0.5873], ["O", 0.6906, 0.8671, 0.6661], ["O", 0.3543, 0.7376, 0.9794], ["O", 0.0801, 0.5402, 0.7144], ["O", 0.518, 0.3077, 0.5608], ["Si", 0.7392, 0.3986, 0.6478], ["O", 0.6916, 0.904, 0.9038], ["O", 0.4573, 0.4116, 0.6982], ["O", 0.116, 0.6606, 0.9979], ["Si", 0.9107, 0.5036, 0.9348], ["N", 0.1632, 0.13, 0.54], ["O", 0.9852, 0.0867, 0.4934], ["O", 0.8174, 0.6491, 0.8018], ["Si", 0.0377, 0.1355, 0.8367], ["O", 0.6829, 0.9731, 0.5186], ["O", 0.1383, 0.9619, 0.9028], ["N", 0.9755, 0.4569, 0.8917], ["O", 0.3784, 0.6516, 0.8239], ["N", 0.5798, 0.5617, 0.9743], ["Si", 0.3806, 0.6035, 0.7797], ["O", 0.1752, 0.3931, 0.8656], ["O", 0.6121, 0.2265, 0.7149], ["O", 0.808, 0.4154, 0.4619], ["Si", 0.1523, 0.7341, 0.8765], ["Si", 0.9667, 0.7099, 0.6226], ["O", 0.2612, 0.8464, 0.7511], ["O", 0.9976, 0.0441, 0.6471], ["Si", 0.4155, 0.7748, 0.6442], ["Si", 0.039, 0.5654, 0.5304], ["O", 0.5678, 0.6685, 0.4431], ["O", 0.784, 0.3515, 0.876], ["N", 0.5358, 0.6937, 0.6362], ["Si", 0.5265, 0.1939, 0.9123], ["O", 0.5353, 0.1371, 0.9542], ["N", 0.9999, 0.2349, 0.8713], ["Si", 0.0523, 0.039, 0.5299], ["O", 0.8081, 0.806, 0.5352], ["O", 0.712, 0.265, 0.6469], ["Si", 0.6941, 0.6878, 0.8131], ["Si", 0.5808, 0.4553, 0.8025], ["O", 0.8236, 0.4316, 0.6139], ["Si", 0.5259, 0.8093, 0.7597], ["O", 0.0224, 0.0034, 0.8421]]}, "definitions": "The barrier for holes is the channel's valence edge less the insulator's, and that for electrons is the insulator's conduction edge less the channel's. By our own rule, the glass's valence edge passes over one filled level for every 20 anions, which in oxides usually puts it 0.2 to 0.7 eV under the highest, and with nitrogen can put it further. Its conduction edge passes over up to as many empty levels that are spread over fewer than ten atoms.", "notes_on_the_results": {"why_null": "Most of this design's stacks have no gap, so charge can cross their interfaces and pin the line-up. The mean barriers are left null, as are those of each stack with no gap."}, "run_times": ["r²SCAN and HSE06 on the channel's crystal in our DFT code (8 atoms): 118 s on 16 vCPUs (AMD EPYC).", "melt, quench and vibrations of the glass with PET-MAD, 6 runs (121 atoms): 1,526 to 1,768 s each on 4 vCPUs (Intel Xeon).", "r²SCAN relaxation of the glass in our DFT code, 6 runs (121 atoms): 119 to 493 s each on 16 vCPUs (AMD EPYC, Intel Xeon).", "levels of the glass in our DFT code, once with HSE06 and twice with dielectric-dependent PBE0, 6 runs (121 atoms): 172 to 542 s each on 16 vCPUs (AMD EPYC, Intel Xeon).", "melt and quench of the insulator on the channel with PET-MAD, 10 runs (271 atoms): 599 to 2,155 s each on 16 vCPUs (AMD EPYC, Intel Xeon).", "r²SCAN relaxation of the stack in our DFT code, 10 runs (271 atoms): 300 to 560 s each on 16 vCPUs (AMD EPYC, Intel Xeon)."]}